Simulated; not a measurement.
{"material": "Nb₃Sb on AlGaSb₂(110)", "family": "metallic compounds on III–V and II–VI semiconductors", "design": {"semiconductor": "AlGaSb2", "face": "(110)", "contact": "Nb3Sb"}, "name": "Nb₃Sb on AlGaSb₂(110)", "semiconductor": "AlGaSb2", "semiconductor_face": "(110)", "contact": "Nb3Sb", "contact_structure": "relaxed from COD 1538942", "contact_space_group": "Pm-3n", "spin": "none, so any magnetic order is left out", "terminating_element": null, "segregated_element": null, "method": "Periodic cells of alternating semiconductor and contact, each with two interfaces and its own orientation of the contact, which takes the strain. The learned potential PET-MAD chose each cell's endings and arrangement. Our DFT code then relaxed all but the semiconductor's middle in r²SCAN (PAW, 480 eV). A barrier joins r²SCAN's Fermi level to the bulk's HSE06 band edges through the electrostatic potential in that middle, with spin–orbit coupling in the valence edge. It and the interface energy are means of the cell's two interfaces. The interface energy is against the bulk semiconductor and the strained contact, whose strain energy is the learned potential's, at the chemical potentials given, which are in the middle of any range that is left free, and against the pure element for any added atoms. That with no reservoir has each cell at the potentials that favour it least, of those that the two crystals allow with the difference between the two mixed elements held as given. A relaxation has settled once its forces are under 0.12 eV/Å and the next step promises under 0.03 eV, or once they are under 0.35 eV/Å and two steps have gained under 0.03 eV.", "check_against_measurements": {"summary": "This method failed its comparison with measurements on such contacts. Against 47 published barriers of cleanly laid contacts on III–V crystals, nearly all pure metals and two on an antimony-covered face, it was 0.30 eV off (root mean square), and 0.19 eV too low on average. The difference between two contacts on one crystal was 0.22 eV off, which is worse than the 0.17 eV of predicting none, though the difference between two semiconductors under one metal did beat that. These compounds, the ordered alloys and interface energies are unchecked. So these values are this method's, and aren't known to be a real contact's.", "properties": {}}, "notes": ["with one cell, the barrier is that of the arrangement found, and another search could give a different one", "every interface is clean and at 0 K; the search lets the outer 3 to 4 Å of each crystal mix, which for a reactive metal can take up most or all of the contact, as that may be only 11 Å thick", "the search is short and can miss the lowest arrangement, and the barriers have no image lowering or band bending", "the k-mesh is shifted to leave out the zone's centre, so states at a band's very edge aren't sampled; a negative barrier means that the Fermi level lies in the band, and its size is rough", "VASP supplied the band edges' small steps from the k-mesh to the true extrema, and the spin–orbit shift", "the two mixed elements' chemical potentials differ as the energies of formation of AlSb and GaSb do, or as nearly as the contact allows", "AlGaSb₂ is an ordered crystal, which stands for the alloy with equal parts", "a parent compound's calculated gap is 0.2 to 0.4 eV too narrow, so this crystal's is probably narrower than the real alloy's"], "electron_barrier_eV": 0.63, "hole_barrier_eV": 0.22, "hse06_band_gap_eV": 0.85, "interface_energy_J_per_m2": 0.97, "interface_energy_with_no_reservoir_J_per_m2": 1.02, "values_are": "means over the cells", "cells_without_a_result": 0, "barrier_standard_error_eV": 0.14, "barrier_standard_error_is": "from the 0.14 eV by which such a contact's cells usually scatter", "chemical_potentials_against_the_elements_eV": {"Al": -0.3, "Ga": -0.23, "Sb": -0.23, "Nb": -0.41}, "cells": [{"contact_face": "(110)", "contact_strains_percent": [1.1, 0.9], "area_angstrom2": 80.4, "formula": "Al18Ga20Nb36Sb52", "electron_barrier_eV": 0.63, "hole_barrier_eV": 0.22, "interface_energy_J_per_m2": 0.97, "k_mesh": [4, 4, 1], "largest_force_eV_per_angstrom": 0.105, "relaxation_settled": true, "thickest_mixed_layer_angstrom": 0.0, "contact_atoms": 52, "contact_atoms_over_3.6_angstrom_from_the_semiconductors": 34, "structure_from_the_learned_potential": {"lattice_angstrom": [[4.358, 6.152, 0.0], [-8.716, 6.152, 0.0], [-0.023, -1.519, 39.704]], "species": ["Nb", "Nb", "Nb", "Nb", "Nb", "Nb", "Nb", "Nb", "Nb", "Nb", "Nb", "Nb", "Sb", "Sb", "Sb", "Sb", "Ga", "Ga", "Sb", "Sb", "Ga", "Sb", "Ga", "Sb", "Al", "Sb", "Al", "Sb", "Al", "Sb", "Ga", "Sb", "Ga", "Ga", "Sb", "Sb", "Al", "Sb", "Al", "Sb", "Al", "Ga", "Sb", "Ga", "Sb", "Ga", "Sb", "Sb", "Al", "Sb", "Al", "Sb", "Al", "Ga", "Sb", "Ga", "Sb", "Ga", "Sb", "Sb", "Al", "Sb", "Al", "Sb", "Al", "Ga", "Sb", "Ga", "Sb", "Ga", "Sb", "Sb", "Al", "Al", "Sb", "Sb", "Al", "Ga", "Sb", "Ga", "Sb", "Ga", "Sb", "Al", "Sb", "Al", "Sb", "Sb", "Al", "Ga", "Sb", "Sb", "Sb", "Sb", "Nb", "Nb", "Nb", "Nb", "Nb", "Nb", "Nb", "Nb", "Nb", "Nb", "Nb", "Nb", "Sb", "Sb", "Sb", "Sb", "Nb", "Nb", "Nb", "Nb", "Nb", "Nb", "Nb", "Nb", "Nb", "Nb", "Nb", "Nb", "Sb", "Sb", "Sb", "Sb"], "cartesian_positions_angstrom": [[-4.622, 6.786, -17.178], [-3.455, 3.845, -17.104], [-7.819, 6.883, -16.992], [-0.263, 3.746, -16.988], [-1.85, 8.374, -16.256], [0.304, 6.824, -16.222], [-4.038, 9.917, -16.214], [2.476, 5.285, -16.164], [-2.339, 5.4, -15.267], [-5.687, 5.204, -15.118], [-1.361, 2.136, -15.082], [-6.752, 8.489, -15.045], [-4.09, 7.593, -14.577], [-3.979, 2.977, -14.486], [-8.443, 5.97, -14.338], [0.298, 4.578, -14.247], [-2.19, 9.582, -13.375], [-4.984, 5.828, -12.286], [-2.098, 1.628, -12.136], [-6.566, 7.98, -12.06], [0.069, 6.228, -11.953], [-2.338, 7.452, -11.736], [0.077, 0.248, -11.644], [-4.392, 4.606, -9.901], [-2.189, 3.111, -9.912], [0.0, 4.645, -9.804], [2.207, 3.174, -9.803], [-4.275, 10.747, -9.732], [-2.134, 9.146, -9.687], [-2.177, 1.582, -7.683], [-4.388, 6.122, -7.673], [-6.525, 7.718, -7.657], [0.026, 6.161, -7.618], [0.007, 0.04, -7.606], [-2.187, 7.624, -7.543], [-4.358, 4.62, -5.448], [-2.179, 9.228, -5.448], [-4.358, 10.772, -5.448], [2.179, 3.076, -5.448], [0.0, 4.62, -5.448], [-2.179, 3.076, -5.448], [-4.358, 6.152, -3.269], [-2.179, 7.684, -3.269], [4.358, 6.152, -3.269], [-6.537, 7.684, -3.269], [0.0, 6.152, -3.269], [2.179, 7.684, -3.269], [-4.358, 4.62, -1.09], [-2.179, 9.228, -1.09], [-4.358, 10.772, -1.09], [2.179, 3.076, -1.09], [0.0, 4.62, -1.09], [-2.179, 3.076, -1.09], [-4.358, 6.152, 1.09], [-2.179, 7.684, 1.09], [4.358, 6.152, 1.09], [-6.537, 7.684, 1.09], [0.0, 6.152, 1.09], [2.179, 7.684, 1.09], [-4.358, 4.62, 3.269], [-2.179, 9.228, 3.269], [-4.358, 10.772, 3.269], [2.179, 3.076, 3.269], [0.0, 4.62, 3.269], [-2.179, 3.076, 3.269], [-4.358, 6.152, 5.448], [-2.179, 7.684, 5.448], [4.358, 6.152, 5.448], [-6.537, 7.684, 5.448], [0.0, 6.152, 5.448], [2.179, 7.684, 5.448], [-0.013, 4.52, 7.513], [-2.18, 9.261, 7.604], [-6.51, 9.22, 7.623], [-4.358, 4.64, 7.65], [-4.362, 10.806, 7.675], [-2.225, 3.031, 7.677], [0.036, 6.049, 9.63], [-2.106, 7.639, 9.717], [-4.352, 6.238, 9.802], [-6.556, 7.717, 9.825], [4.336, 6.171, 9.909], [2.128, 7.658, 9.908], [-2.091, 9.417, 11.668], [-0.161, 4.412, 11.72], [-6.497, 9.284, 11.993], [-4.378, 4.862, 12.038], [-4.282, 10.81, 12.103], [-2.629, 2.85, 12.266], [-0.002, 6.573, 13.335], [-6.26, 7.654, 14.254], [-1.936, 9.048, 14.339], [2.543, 6.064, 14.484], [-1.923, 4.542, 14.57], [-4.587, 5.432, 15.043], [-3.567, 11.376, 15.086], [0.844, 8.301, 15.118], [-0.182, 2.344, 15.266], [-4.088, 8.384, 16.174], [2.464, 3.763, 16.234], [-1.882, 6.857, 16.204], [0.315, 5.31, 16.244], [-6.831, 6.84, 16.99], [-1.313, 9.989, 16.969], [3.068, 6.934, 17.108], [-2.454, 3.724, 17.159], [0.304, 3.018, 18.076], [-4.086, 6.078, 17.964], [-4.046, 10.711, 17.98], [0.295, 7.638, 17.999], [1.94, 5.322, 18.922], [-2.432, 8.402, 18.848], [-5.685, 8.39, 18.884], [-1.337, 5.352, 18.883], [-6.248, 5.328, 19.83], [-1.885, 2.228, 19.87], [0.298, 0.691, 19.878], [-4.075, 3.791, 19.83], [0.858, 3.789, 20.856], [-3.523, 6.884, 20.778], [-4.614, 9.938, 20.828], [-0.241, 6.856, 20.802], [2.498, 6.099, 21.749], [-1.892, 9.173, 21.678], [-6.26, 7.617, 21.724], [-1.882, 4.558, 21.643]]}, "structure_relaxed_in_r2scan": {"lattice_angstrom": [[4.358, 6.152, 0.0], [-8.716, 6.152, 0.0], [-0.021, -1.514, 39.679]], "species": ["Nb", "Nb", "Nb", "Nb", "Nb", "Nb", "Nb", "Nb", "Nb", "Nb", "Nb", "Nb", "Sb", "Sb", "Sb", "Sb", "Ga", "Ga", "Sb", "Sb", "Ga", "Sb", "Ga", "Sb", "Al", "Sb", "Al", "Sb", "Al", "Sb", "Ga", "Sb", "Ga", "Ga", "Sb", "Sb", "Al", "Sb", "Al", "Sb", "Al", "Ga", "Sb", "Ga", "Sb", "Ga", "Sb", "Sb", "Al", "Sb", "Al", "Sb", "Al", "Ga", "Sb", "Ga", "Sb", "Ga", "Sb", "Sb", "Al", "Sb", "Al", "Sb", "Al", "Ga", "Sb", "Ga", "Sb", "Ga", "Sb", "Sb", "Al", "Al", "Sb", "Sb", "Al", "Ga", "Sb", "Ga", "Sb", "Ga", "Sb", "Al", "Sb", "Al", "Sb", "Sb", "Al", "Ga", "Sb", "Sb", "Sb", "Sb", "Nb", "Nb", "Nb", "Nb", "Nb", "Nb", "Nb", "Nb", "Nb", "Nb", "Nb", "Nb", "Sb", "Sb", "Sb", "Sb", "Nb", "Nb", "Nb", "Nb", "Nb", "Nb", "Nb", "Nb", "Nb", "Nb", "Nb", "Nb", "Sb", "Sb", "Sb", "Sb"], "cartesian_positions_angstrom": [[-4.644, 6.748, -17.17], [-3.46, 3.848, -17.101], [-7.809, 6.894, -17.008], [-0.276, 3.736, -16.998], [-1.866, 8.351, -16.233], [0.302, 6.829, -16.224], [-4.049, 9.903, -16.176], [2.478, 5.278, -16.169], [-2.321, 5.421, -15.253], [-5.688, 5.192, -15.094], [-1.417, 2.093, -15.071], [-6.695, 8.531, -15.035], [-4.086, 7.546, -14.588], [-3.963, 3.01, -14.483], [-8.428, 6.025, -14.371], [0.288, 4.557, -14.274], [-2.166, 9.561, -13.387], [-5.078, 5.801, -12.254], [-2.07, 1.612, -12.153], [-6.57, 7.999, -12.048], [0.084, 6.249, -11.95], [-2.325, 7.466, -11.747], [0.083, 0.241, -11.63], [-4.395, 4.603, -9.89], [-2.19, 3.103, -9.913], [-0.003, 4.655, -9.799], [2.204, 3.168, -9.773], [-4.258, 10.731, -9.723], [-2.12, 9.124, -9.669], [-2.173, 1.572, -7.686], [-4.384, 6.115, -7.667], [-6.522, 7.704, -7.642], [0.02, 6.163, -7.61], [0.012, 0.03, -7.606], [-2.189, 7.616, -7.53], [-4.358, 4.62, -5.448], [-2.179, 9.228, -5.448], [-4.358, 10.772, -5.448], [2.179, 3.076, -5.448], [0.0, 4.62, -5.448], [-2.179, 3.076, -5.448], [-4.358, 6.152, -3.269], [-2.179, 7.684, -3.269], [4.358, 6.152, -3.269], [-6.537, 7.684, -3.269], [0.0, 6.152, -3.269], [2.179, 7.684, -3.269], [-4.358, 4.62, -1.09], [-2.179, 9.228, -1.09], [-4.358, 10.772, -1.09], [2.179, 3.076, -1.09], [0.0, 4.62, -1.09], [-2.179, 3.076, -1.09], [-4.358, 6.152, 1.09], [-2.179, 7.684, 1.09], [4.358, 6.152, 1.09], [-6.537, 7.684, 1.09], [0.0, 6.152, 1.09], [2.179, 7.684, 1.09], [-4.358, 4.62, 3.269], [-2.179, 9.228, 3.269], [-4.358, 10.772, 3.269], [2.179, 3.076, 3.269], [0.0, 4.62, 3.269], [-2.179, 3.076, 3.269], [-4.358, 6.152, 5.448], [-2.179, 7.684, 5.448], [4.358, 6.152, 5.448], [-6.537, 7.684, 5.448], [0.0, 6.152, 5.448], [2.179, 7.684, 5.448], [-0.015, 4.536, 7.51], [-2.173, 9.252, 7.615], [-6.518, 9.226, 7.623], [-4.353, 4.645, 7.641], [-4.357, 10.805, 7.677], [-2.218, 3.034, 7.672], [0.041, 6.041, 9.629], [-2.096, 7.63, 9.733], [-4.355, 6.237, 9.778], [-6.56, 7.717, 9.825], [4.341, 6.158, 9.905], [2.136, 7.649, 9.894], [-2.091, 9.419, 11.68], [-0.143, 4.426, 11.734], [-6.485, 9.27, 12.011], [-4.385, 4.883, 12.023], [-4.275, 10.798, 12.116], [-2.627, 2.882, 12.211], [0.034, 6.57, 13.334], [-6.282, 7.634, 14.3], [-1.912, 9.107, 14.377], [2.565, 6.096, 14.494], [-1.925, 4.515, 14.584], [-4.535, 5.47, 15.035], [-3.624, 11.316, 15.091], [0.855, 8.293, 15.104], [-0.187, 2.373, 15.268], [-4.087, 8.378, 16.193], [2.463, 3.772, 16.24], [-1.894, 6.85, 16.189], [0.301, 5.296, 16.219], [-6.847, 6.832, 17.023], [-1.304, 9.997, 16.997], [3.069, 6.94, 17.117], [-2.477, 3.701, 17.16], [0.296, 3.025, 18.067], [-4.088, 6.076, 17.977], [-4.053, 10.715, 17.992], [0.294, 7.62, 17.991], [1.929, 5.317, 18.931], [-2.431, 8.389, 18.848], [-5.677, 8.402, 18.88], [-1.333, 5.372, 18.88], [-6.252, 5.324, 19.829], [-1.887, 2.232, 19.849], [0.299, 0.702, 19.87], [-4.076, 3.777, 19.825], [0.864, 3.796, 20.832], [-3.512, 6.904, 20.779], [-4.624, 9.944, 20.81], [-0.241, 6.84, 20.79], [2.495, 6.105, 21.733], [-1.901, 9.158, 21.666], [-6.253, 7.619, 21.698], [-1.894, 4.558, 21.632]]}}], "run_times": ["structure search with the learned potential PET-MAD (126 atoms): 577 s on 16 vCPUs (Intel Xeon).", "r²SCAN relaxation in our DFT code (126 atoms): 174 s on 16 vCPUs (AMD EPYC).", "r²SCAN single point in our DFT code (126 atoms): 845 s on 16 vCPUs (AMD EPYC)."]}